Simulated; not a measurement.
{"formula": "YBiO2Se", "space_group": "P2_1/m", "property": "electric field gradients and quadrupole couplings", "method": {"name": "r²SCAN", "program": "dft", "known_error": "In our tests on 74 crystals, 83 quadrupole couplings of various elements lay typically 10% from the measured ones, and within 25% four times in five, though small ones can be far off."}, "notes": ["The gradients are for atoms at rest. Vzz is the tensor's principal value of largest size. A coupling is the size of eQVzz/h, for the isotope's tabulated quadrupole moment Q (Stone, IAEA, INDC(NDS)-0833, 2021, and for Bi arXiv:2503.19488). A site's number counts its element's sites in the structure's order. The gradients are calculated with harder PAW data than usual, which can change the gradients at elements other than Bi by about a tenth.", "Spin–orbit coupling is left out, which can move the gradients at and beside Bi. In our tests it moved some heavy elements' by next to nothing, and Bi's in Bi₂Se₃ by over half.", "The remaining notes are on the crystal's structure and ground state.", "Without spin–orbit coupling, the gap in r²SCAN of a compound of Pb, Bi or Po can be far wider than the real one, as it is in PbTe and Bi₂Te₃.", "With spin–orbit coupling a gap in r²SCAN is usually too narrow, so it needn't be nearer the real one than the gap without."], "caution": "Some of these results are doubtful; see the notes after them.", "values": {"sites": {"Y": {"Vzz_1e21_V_per_m2": 4.17, "asymmetry": 0.45}, "Bi": {"Vzz_1e21_V_per_m2": -19.3, "asymmetry": 0.45, "Vzz_axis": "at 37° to its shortest bond (to O)", "isotope": "209Bi", "quadrupole_coupling_size_MHz": 197, "highest_NQR_line_MHz": 32.2}, "O1": {"Vzz_1e21_V_per_m2": 3.55, "asymmetry": 0.45, "isotope": "17O", "quadrupole_coupling_size_MHz": 2.2, "highest_NQR_line_MHz": 0.635}, "O2": {"Vzz_1e21_V_per_m2": -3.24, "asymmetry": 0.11, "isotope": "17O", "quadrupole_coupling_size_MHz": 2.01, "highest_NQR_line_MHz": 0.601}, "Se": {"Vzz_1e21_V_per_m2": 3.43, "asymmetry": 0.82}}}, "structure": {"cell": {"a": 6.527, "b": 3.996, "c": 7.701, "beta": 105.68}, "sites": [["Y", "2e", 0.184, 0.25, 0.4258], ["Bi", "2e", 0.1883, 0.25, 0.9098], ["O", "2e", 0.9809, 0.25, 0.6267], ["O", "2e", 0.9965, 0.25, 0.1214], ["Se", "2e", 0.5572, 0.25, 0.2901]], "relaxed_in": "r²SCAN", "starting_structure": "a calculated one from the Alexandria database"}, "ground_state": {"method": "r²SCAN", "program": "dft", "energy_above_hull_meV_per_atom": 82, "magnetic_order": "none"}, "notes_on_the_results": {"notes": ["By Löwdin's projections, Bi's p orbital along the axis of Vzz holds 0.64 electrons, and the two across it 0.57 each on average. These counts move charge from anions to cations, so they compare only between sites with like neighbours, and to about 0.03 electron. In our tests an imbalance of under 0.2 electron followed the gradient poorly.", "Where the asymmetry is near 1, Vzz's sign and axis say little."]}, "run_times": {"this_property": ["r²SCAN single point with electric field gradients (10 atoms, 200 k-points, 800 eV cutoff): 33 s on 4 vCPUs (AMD EPYC).", "r²SCAN single point (10 atoms, 200 k-points): 22 s on 4 vCPUs (AMD EPYC).", "Together these used 3.7 vCPU-minutes."]}}